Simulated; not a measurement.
{"what": "the Zn 2p XPS line, atom by atom", "series": ["the Zn 2p line in this stack, by the atom's bonds and depth, with typical atoms of the commonest and the most unlike bondings"], "stack": "amorphous Al₂O₃ on amorphous InGaZn₄O₇", "model": "The clean cell has 273 atoms and is 11.0 × 11.0 Å in the plane. It repeats 14 Å of amorphous InGaZn₄O₇ and 11 Å of amorphous Al₂O₃, with no vacuum. The periodic stack has 14 Å of amorphous InGaZn₄O₇ and 11 Å of amorphous Al₂O₃, with two abrupt interfaces and no hydrogen. Both glasses were melted and quenched together, with walls to keep their cations from mixing, on the learned potential NEP89, and then annealed on the learned potential PET-MAD, while a restraint kept the layers from polarising along the normal. This one was chosen from 10 that r²SCAN relaxed, by their energies, gaps, built-in fields and odd coordinations. r²SCAN aged it by keeping whichever of 490 local disturbances lowered it, and relaxed its atoms and its period at a fixed area. The disorder of so small a cell leaves a built-in field of about 0.6 V/nm in the amorphous Al₂O₃, in r²SCAN. It is one model of many possible local structures.", "method": "XPS binding energies by ΔSCF in VASP 6.6.1, with plane waves to 420 eV and PAW potentials, in the screened hybrid HSE06, the meta-GGA r²SCAN and the GGA PBEsol, each self-consistent. A binding energy is the total energy with one core electron taken from one atom, less the ground state's, with the atoms held. The valence electrons relax about the hole. The hole is spherical and has no spin, and the other core electrons are frozen, so there are no multiplets, spin–orbit splittings, satellites or widths. The structures were relaxed beforehand in our DFT code's HSE06. The runs have the one k-point (¼, ¼, ¼). The electron leaves the cell, and the hole's periodic images are removed by this study's own solution of Komsa and Pasquarello's model, with the layers' calculated optical permittivities. That leaves a lone hole at its nearest interface, with the thick layer on each side going on for ever, and with any layer of under 8.5 Å between them as it is. No layer has free carriers. The PAW files are Al_GW, Ga_d, In_d, O and Zn. VASP's warning from BRMIX comes once, as a charged cell's run starts from neutral atoms' densities, and is harmless there. Where mixing didn't settle, a run went on by direct minimisation, and any error from FEXCP is that first try's.", "known_errors": "Against measurements, this study's HSE06 values (r²SCAN's at metals) were off on average by 0.32 eV (28.4%) in 55 shifts of atoms at interfaces or defects (with the right sign in 50 of the 51 of 0.3 eV or more), 0.33 eV (12.1%) in 16 shifts between layers (with the right sign in 16 of the 16 of 0.3 eV or more) and 0.42 eV (42% of a typical shift of 1 eV) in 38 lines counted from another element's or from a metal's Fermi level. Our marks are 25% with nine right signs in ten for each of the first two groups, and 0.5 eV for the third. By those, the first misses. Without GeO₂'s values, whose miss led us to change Ge's PAW file, the first group was 0.29 eV (26.6%) off, and the first misses. 49 more measured values have no calculated one. A measured peak's assignment to a bonding is itself often inferred, and some were measured on another shell, as Ga's and Ge's 3d. As a test of the frozen core, HSE06's shifts between gas molecules were set against all-electron ΔSCF in PySCF: Zn 2p was, on average over 2 shifts, 0.07 eV (5%) too small. In r²SCAN, a cell of twice the area moved six shifts in three clean stacks by up to 0.04 eV (4% of a shift of 1 eV), and a 4 × 4 mesh of k-points by up to 0.01. A shift between two layers includes this model's interface dipole. Its error can only be judged from the band offsets, which have the functional's own error too.", "conventions": "A shift is positive where the binding energy is higher, and counts from a layer's mean line in the clean stack: Zn 2p from that of the amorphous InGaZn₄O₇. A mean line is that of the layer's regular inner atoms, with their mean initial state and the mean screening of up to three of them. A shift's initial-state part is that of the core's Kohn–Sham level in the ground state, and its final-state part is the rest, which comes from how the hole is screened. Where both layers have an element, each atom's shift counts from the layer in which it lies. No shift between the two layers is given, since this model's interface dipole is probably far from a real stack's. Each binding energy is calculated as a difference from the same line in a gas, and put on an absolute scale by the measured Zn 2p₃/₂ at 1029.1 eV in Zn (as given in J. Chem. Phys., 68, 696, 1978). A shift uses no measured value. The valence edge of amorphous InGaZn₄O₇ is its bulk's, at the layer's middle in the clean stack, in each functional's own bands, and a crystal's includes spin–orbit coupling. Its distance from this cell's last filled level is our DFT code's, with r²SCAN's for PBEsol. A measurement from the Fermi level is higher by that level's height over the edge. An IAO charge is an atom's charge in our DFT code's intrinsic atomic orbitals, in HSE06, without the hole. Atoms keep their numbers in the clean stack. A depth counts from the plane that divides two layers, which an interface's own atoms can lie on either side of. Interface 1 is amorphous InGaZn₄O₇ under amorphous Al₂O₃. Interface 2 is amorphous InGaZn₄O₇ over amorphous Al₂O₃.", "mean_lines": [{"line": "Zn 2p", "layer": "amorphous InGaZn₄O₇", "inner_atoms": 23, "of_which_a_hole_counts_in_the_mean": 3, "shift_eV": "the zero", "Zn 2p₃/₂ binding energy from the valence edge of amorphous InGaZn₄O₇, eV": {"HSE06": 1019.21, "r²SCAN": 1019.88, "PBEsol": 1019.96}, "standard_deviation_of_their_initial_state_shifts_in_PBEsol_eV": 0.23, "slope_of_the_layer's_initial_state_shifts_along_z_in_PBEsol_eV_per_nm": -0.35, "part of the line that is screening by the other layers, in the continuum model, eV": 0.03}], "atoms_with_a_hole": [{"atom": "Zn54", "place": "6.9 Å into the amorphous InGaZn₄O₇ from interface 1", "bonds_angstrom": {"O103": 1.916, "O136": 1.927, "O85": 2.105, "O106": 2.151}, "iao_charge": 1.47, "Zn 2p shift, eV": {"HSE06": -0.32, "r²SCAN": -0.29, "PBEsol": -0.27}, "parts_of_PBEsol's_shift_eV": {"initial_state": -0.26, "final_state": -0.01}}, {"atom": "Zn40", "place": "6.6 Å into the amorphous InGaZn₄O₇ from interface 1", "bonds_angstrom": {"O111": 1.955, "O106": 2.012, "O253": 2.035, "O93": 2.088}, "iao_charge": 1.46, "Zn 2p shift, eV": {"HSE06": -0.05, "r²SCAN": -0.03, "PBEsol": -0.04}, "parts_of_PBEsol's_shift_eV": {"initial_state": -0.05, "final_state": 0.01}}, {"atom": "Zn46", "place": "5.3 Å into the amorphous InGaZn₄O₇ from interface 1", "bonds_angstrom": {"O112": 1.931, "O74": 1.98, "O98": 2.046, "O140": 2.047}, "iao_charge": 1.5, "Zn 2p shift, eV": {"HSE06": 0.11, "r²SCAN": 0.15, "PBEsol": 0.14}, "parts_of_PBEsol's_shift_eV": {"initial_state": 0.15, "final_state": -0.01}}, {"atom": "Zn64", "place": "5.3 Å into the amorphous InGaZn₄O₇ from interface 1", "bonds_angstrom": {"O88": 1.948, "O112": 2.011, "O103": 2.069, "O219": 2.166, "O90": 2.211}, "iao_charge": 1.49, "Zn 2p shift, eV": {"HSE06": -0.16, "r²SCAN": -0.13, "PBEsol": -0.12}, "parts_of_PBEsol's_shift_eV": {"initial_state": -0.2, "final_state": 0.08}}, {"atom": "Zn45", "place": "2.4 Å into the amorphous InGaZn₄O₇ from interface 1", "bonds_angstrom": {"O219": 1.96, "O142": 1.976, "O249": 2.076, "O102": 2.12, "O118": 2.248}, "iao_charge": 1.49, "Zn 2p shift, eV": {"HSE06": -0.28, "r²SCAN": -0.24, "PBEsol": -0.22}, "parts_of_PBEsol's_shift_eV": {"initial_state": -0.29, "final_state": 0.07}}, {"atom": "Zn38", "place": "0.3 Å into the amorphous InGaZn₄O₇ from interface 1", "bonds_angstrom": {"O104": 1.875, "O118": 1.929, "O102": 1.985, "O269": 2.135}, "iao_charge": 1.51, "Zn 2p shift, eV": {"HSE06": 0.11, "r²SCAN": 0.14, "PBEsol": 0.16}, "parts_of_PBEsol's_shift_eV": {"initial_state": 0.09, "final_state": 0.07}}, {"atom": "Zn24", "place": "0.1 Å into the amorphous Al₂O₃ from interface 1", "bonds_angstrom": {"O203": 1.925, "O247": 2.012, "O255": 2.094, "O237": 2.163, "O273": 2.188, "O104": 2.286}, "iao_charge": 1.56, "Zn 2p shift, eV": {"HSE06": -0.4, "r²SCAN": -0.34, "PBEsol": -0.32}, "parts_of_PBEsol's_shift_eV": {"initial_state": -0.72, "final_state": 0.4}}, {"atom": "Zn29", "place": "0.2 Å into the amorphous InGaZn₄O₇ from interface 2", "bonds_angstrom": {"O130": 1.925, "O205": 1.933, "O124": 1.999}, "bond_angles_degrees": [97, 123, 128], "iao_charge": 1.52, "Zn 2p shift, eV": {"HSE06": 1.29, "r²SCAN": 1.22, "PBEsol": 1.14}, "parts_of_PBEsol's_shift_eV": {"initial_state": 0.87, "final_state": 0.27}}, {"atom": "Zn43", "place": "0.4 Å into the amorphous InGaZn₄O₇ from interface 2", "bonds_angstrom": {"O95": 1.885, "O217": 1.917, "O117": 2.116, "O141": 2.138, "O89": 2.295}, "iao_charge": 1.5, "Zn 2p shift, eV": {"HSE06": 0.38, "r²SCAN": 0.41, "PBEsol": 0.36}, "parts_of_PBEsol's_shift_eV": {"initial_state": 0.28, "final_state": 0.08}}, {"atom": "Zn66", "place": "2.8 Å into the amorphous InGaZn₄O₇ from interface 2", "bonds_angstrom": {"O124": 1.943, "O75": 1.946, "O80": 1.987, "O110": 2.053}, "iao_charge": 1.48, "Zn 2p shift, eV": {"HSE06": 0.5, "r²SCAN": 0.46, "PBEsol": 0.46}, "parts_of_PBEsol's_shift_eV": {"initial_state": 0.41, "final_state": 0.05}}], "agreement_of_the_functionals_on_those_shifts": {"margin": 0.1, "all methods": {"on_each_atom's_sign": {"agree": 9, "disagree": 0, "too_close_to_tell": 1}, "on_each_pair's_order": {"agree": 38, "disagree": 0, "too_close_to_tell": 7}}, "r²SCAN against HSE06": {"on_each_atom's_sign": {"agree": 9, "disagree": 0, "too_close_to_tell": 1}, "on_each_pair's_order": {"agree": 39, "disagree": 0, "too_close_to_tell": 6}, "mean_difference": 0.017, "mean_absolute_difference_as_percent_of_the_mean_size": 10.8, "mean_absolute_difference_in_changes_between_atoms_as_percent_of_their_mean_size": 7.3}, "PBEsol against HSE06": {"on_each_atom's_sign": {"agree": 9, "disagree": 0, "too_close_to_tell": 1}, "on_each_pair's_order": {"agree": 38, "disagree": 0, "too_close_to_tell": 7}, "mean_difference": 0.011, "mean_absolute_difference_as_percent_of_the_mean_size": 14.7, "mean_absolute_difference_in_changes_between_atoms_as_percent_of_their_mean_size": 12.9}}, "PBEsol's initial-state shifts of all the Zn atoms, with no hole": [{"layer": "amorphous InGaZn₄O₇", "bonded_to": "three O", "atoms": 1, "mean_eV": 0.87}, {"layer": "amorphous InGaZn₄O₇", "bonded_to": "four O", "atoms": 33, "mean_eV": 0.12, "range_eV": [-0.29, 0.62]}, {"layer": "amorphous InGaZn₄O₇", "bonded_to": "five O", "atoms": 9, "mean_eV": -0.13, "range_eV": [-0.42, 0.28]}, {"layer": "amorphous InGaZn₄O₇", "bonded_to": "six O", "atoms": 1, "mean_eV": -0.72}], "median minutes for one hole on 32 CPUs, with each functional starting from the last one's orbitals": {"PBEsol": 6.2, "r²SCAN": 5.7, "HSE06": 52.2}, "run_times": ["single points of the ground state in VASP, in PBEsol, then r²SCAN, then HSE06 (273 atoms): 5,150 s on 32 vCPUs (AMD EPYC).", "single points with a core hole in VASP, in PBEsol, then r²SCAN, then HSE06, 10 runs (273 atoms): 2,864 to 4,641 s each on 32 vCPUs (AMD EPYC, Intel Xeon)."]}